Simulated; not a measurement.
{"material": "amorphous In₁₀S₇₁Se₁₉", "nominal_atomic_percent": {"In": 10.0, "S": 71.0, "Se": 19.0}, "how_its_cells_were_made": "A learned potential (a NEP) cooled 6 melts of about 100 atoms (starting temperature 1200 K) at 0.7 K/ps, under 0.3 GPa, and another, PET-MAD, annealed them. VASP, in r²SCAN+rVV10 without spin, then relaxed each glass's atoms and volume at 0 K. The melts were cooled under a load, which was chosen to bring six trial glasses near their measured densities. So fast a quench leaves more disorder than a real glass has, and the composition may really crystallise or unmix.", "cell": "Number 1 of 6. One cell's values scatter about the glass's.", "atoms_in_the_cell": {"In": 10, "S": 71, "Se": 19}, "structure": {"method": "A learned potential's quench, last relaxed in r²SCAN+rVV10 by our DFT code.", "cubic_cell_side_angstrom": 14.077, "positions_angstrom": {"In": [[11.01, 2.19, 11.68], [7.49, 1.15, 11.1], [12.47, 10.1, 13.13], [9.42, 10.49, 0.87], [9.63, 0.64, 0.69], [13.6, 13.13, 11.87], [10.09, 11.95, 11.1], [12.54, 2.57, 1.35], [6.78, 12.94, 13.48], [13.14, 12.37, 1.82]], "S": [[3.68, 2.43, 5.33], [11.94, 3.12, 3.81], [11.73, 0.31, 2.13], [8.93, 6.92, 1.57], [1.81, 3.31, 5.32], [1.59, 0.97, 0.82], [12.51, 4.88, 6.41], [6.42, 7.14, 6.58], [8.32, 12.59, 1.4], [3.15, 13.38, 11.63], [10.28, 11.94, 4.38], [1.98, 11.52, 8.66], [2.66, 1.16, 2.52], [11.09, 13.82, 12.6], [8.65, 8.42, 8.53], [9.89, 9.92, 12.59], [3.6, 0.66, 6.33], [12.69, 11.14, 10.8], [13.89, 13.76, 5.09], [9.89, 11.5, 8.65], [7.23, 8.12, 4.82], [12.83, 4.86, 4.37], [3.94, 5.02, 0.8], [7.57, 12.72, 11.12], [6.09, 9.77, 10.27], [6.47, 1.14, 8.18], [12.13, 5.97, 1.44], [4.31, 0.64, 12.71], [3.24, 8.58, 1.36], [7.52, 8.29, 10.26], [10.34, 9.51, 8.92], [3.62, 4.69, 9.67], [1.52, 0.41, 11.15], [1.18, 7.01, 9.26], [4.36, 9.78, 7.4], [7.09, 13.36, 7.53], [1.69, 5.96, 12.36], [13.46, 9.56, 7.65], [5.09, 1.93, 11.31], [7.47, 1.3, 13.66], [3.86, 11.74, 7.7], [0.27, 8.65, 2.74], [4.07, 12.45, 1.29], [10.55, 3.05, 14.01], [7.57, 10.05, 5.23], [7.09, 4.61, 10.14], [7.62, 13.7, 5.57], [0.87, 9.11, 6.4], [0.73, 13.02, 8.17], [11.77, 6.62, 13.62], [13.92, 1.88, 8.95], [7.98, 5.23, 11.92], [13.32, 7.78, 12.99], [2.11, 7.46, 11.1], [8.24, 4.68, 4.8], [9.3, 2.29, 9.97], [10.65, 5.67, 6.78], [5.26, 5.81, 5.61], [11.76, 10.28, 1.6], [4.56, 8.61, 2.95], [13.34, 12.67, 6.71], [6.97, 4.58, 13.54], [0.32, 11.79, 13.83], [4.4, 9.06, 9.34], [8.44, 1.81, 2.92], [12.55, 0.86, 9.92], [9.27, 4.15, 6.46], [1.67, 7.38, 1.89], [7.96, 8.68, 1.82], [5.01, 11.29, 13.94], [12.77, 4.15, 11.42]], "Se": [[9.84, 13.77, 5.58], [2.89, 4.11, 11.64], [0.73, 2.96, 0.26], [5.38, 6.02, 9.87], [5.56, 6.27, 0.07], [4.74, 1.78, 1.95], [10.72, 6.99, 2.9], [5.09, 12.12, 3.22], [3.16, 6.57, 5.24], [1.99, 5.09, 6.63], [4.23, 1.03, 8.42], [9.85, 10.18, 5.56], [3.88, 10.34, 4.16], [9.15, 3.79, 2.89], [0.06, 3.92, 9.83], [4.75, 4.01, 2.61], [13.93, 7.87, 4.74], [0.81, 12.33, 3.71], [13.21, 7.74, 9.04]]}}, "density": {"method": "The volume that VASP's r²SCAN+rVV10 gave after the learned potential's quench.", "known_error": "It was about 4% under the measured density in 32 chalcogenide glasses and films.", "g_per_cm3": 2.93}, "thermal_conductivity": {"method": "Calculated by the harmonic theory of Allen and Feldman, in r²SCAN+rVV10 without spin, by our plane-wave PAW DFT code. That relaxed the cell's atoms again at its volume, to 0.003 eV/Å, and found its force constants by perturbation theory, at 300 eV and Γ. They were interpolated to 4×4×4 wavevectors. The long-ranged forces of the Born charges are left out in this cell, where the filled and empty levels at that k-point, which may be a defect's, lie within 0.5 eV, and the levels there are smeared by 0.05 eV. A mode's diffusivity sums its couplings to the others by the heat flux, and we gave that sum's delta function a Gaussian's standard deviation of 0.56 meV, which is four spacings of the lower half of the modes. The modes have Bose–Einstein statistics, and the structure is frozen at every temperature. Anharmonicity, the long free paths of sound waves, any electrons' heat and a film's interfaces are left out.", "known_error": "It usually reads low, and it failed its check on changes. For about 35 chalcogenide glasses and films at room temperature, it gave a median of about 0.75 of the measured value, and 0.6 to 1.15 for eight in ten. Most bulk selenides read about 0.7, as did Ge₂Sb₂Te₅, the best-measured film, while one laboratory's films and two Te-rich glasses mostly read high. It followed the changes among bulk Ge–Ga–Se glasses, but among like tellurides it did worse than assuming none. Other temperatures are unchecked, and many such glasses soften or crystallise below 600 K.", "cautions": ["Some of these results are doubtful; see the notes after them."], "at_300_k_w_per_m_k": 0.141, "along_x_y_and_z_at_300_k_w_per_m_k": [0.16, 0.138, 0.127], "by_temperature_w_per_m_k": {"100 K": 0.128, "150 K": 0.135, "200 K": 0.139, "250 K": 0.14, "300 K": 0.141, "400 K": 0.142, "500 K": 0.143, "600 K": 0.143}, "notes_on_the_results": {"cautions": ["In this cell, some interpolated modes away from Γ are imaginary, and are left out.", "It had an imaginary mode of 1.3 cm⁻¹ at Γ, and was pushed along that and relaxed again."]}}, "run_times": ["r²SCAN+rVV10 relaxation, perturbation theory and Allen–Feldman sums in our DFT code (100 atoms): 1,099 s on 16 vCPUs (AMD EPYC)."]}